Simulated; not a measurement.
{"formula": "C10H12N2O4Zn", "space_group": "P2/c", "property": "Seebeck coefficient against doping and temperature", "of": {"carriers": "holes"}, "method": {"name": "Boltzmann equation at a constant relaxation time, on r²SCAN's bands with spin–orbit coupling and without rVV10", "program": "The DFT code and BoltzTraP2 26.3.1", "known_error": "In our only tests with gaps over 1 eV in r²SCAN, on three oxides and TiCoSb, whose gaps reach 2.2 eV, it fell short of all 14 measured coefficients, typically by a third. Our checks add no k-points between the lines that a note describes, so a value can occasionally be off by several times what they show, above all where many bands cross near an edge, as in a supercell."}, "notes": ["Each mass is that of one parabolic band with as many holes and the same conductivity or Seebeck coefficient.", "The values without an axis are for grains of all orientations side by side. In so low a symmetry the axes are the conductivity's principal ones, which are found anew at each doping and temperature.", "While one sign of carrier conducts, the coefficient depends on how the relaxation time changes with energy, and not on its length. The second set of values has scattering in proportion to the density of states, which in doped crystals missed measurements by more, nearly always falling short, and sometimes had the wrong sign.", "The highest power factor is sought among the dopings of 10¹⁷ to 10²¹ per cm³ that give the coefficient the carriers' own sign, and leave the Fermi level within 0.5 eV of the gap.", "Doping only moves the Fermi level in the static crystal's bands, which is crude at 10²¹ per cm³. Phonon drag and polarons are left out, and whether the crystal can be so doped or so heated isn't calculated.", "The remaining notes are on the crystal's structure and ground state.", "The gap in r²SCAN+rVV10 is typically 20 to 30% too narrow, by our tests."], "caution": "Some of these results are doubtful; see the notes after them.", "values": {"net_doping_per_cm3": [1e+18, 1e+19, 1e+20, 1e+21], "seebeck_coefficient_microvolt_per_K": {"300 K": [720, 522, 325, 138], "600 K": [792, 593, 395, 199], "900 K": [832, 634, 436, 239]}, "seebeck_coefficient_with_scattering_by_density_of_states_microvolt_per_K": {"300 K": [652, 454, 258, 80], "600 K": [752, 553, 356, 164], "900 K": [810, 612, 414, 221]}, "seebeck_coefficient_by_axis_microvolt_per_K": {"best conducting": {"300 K": [727, 528, null, null], "600 K": [null, null, null, null], "900 K": [null, null, null, null]}, "second": {"300 K": [705, 506, 309, 116], "600 K": [782, 583, 385, null], "900 K": [null, null, null, null]}, "third": {"300 K": [null, null, null, null], "600 K": [null, null, null, null], "900 K": [841, 643, 445, 251]}}, "conductivity_over_relaxation_time_1e18_per_ohm_m_s": {"300 K": [0.0033, 0.032, 0.32, null], "600 K": [null, null, null, null], "900 K": [null, null, null, null]}, "conductivity_over_relaxation_time_by_axis_1e18_per_ohm_m_s": {"best conducting": {"300 K": [0.0068, 0.068, null, null], "600 K": [null, null, null, null], "900 K": [null, null, null, null]}, "second": {"300 K": [0.0016, 0.016, 0.15, 1.1], "600 K": [0.00071, 0.0071, 0.07, 0.59], "900 K": [null, null, null, null]}, "third": {"300 K": [null, null, null, null], "600 K": [null, null, null, null], "900 K": [0.00048, 0.0048, 0.048, 0.44]}}, "fermi_level_below_the_valence_band_top_eV": {"300 K": [-0.16, -0.1, -0.04, 0.03], "600 K": [-0.39, -0.27, -0.15, -0.02], "900 K": [-0.63, -0.45, -0.27, -0.09]}, "conductivity_mass_in_electron_masses": {"300 K": [8.7, 8.7, 8.9, null], "600 K": [null, null, null, null], "900 K": [null, null, null, null]}, "seebeck_mass_in_electron_masses": {"300 K": [5.8, 5.8, 5.8, 5.4], "600 K": [5.0, 5.0, 5.0, 4.7], "900 K": [4.6, 4.6, 4.6, 4.4]}, "highest_power_factor_over_relaxation_time_1e10_W_per_m_K2_s": {"300 K": null, "600 K": null, "900 K": null}, "doping_at_that_power_factor_per_cm3": {"300 K": null, "600 K": null, "900 K": null}, "seebeck_coefficient_at_that_power_factor_microvolt_per_K": {"300 K": null, "600 K": null, "900 K": null}, "gap_of_these_bands_eV": 3.69}, "structure": {"cell": {"a": 5.545, "b": 7.085, "c": 13.309, "beta": 105.16}, "sites": [["N", "4g", 0.1934, 0.0754, 0.3421], ["H", "4g", 0.1329, 0.0832, 0.408], ["H", "4g", 0.1735, 0.3777, 0.3307], ["H", "4g", 0.1654, 0.394, 0.0783], ["H", "4g", 0.2583, 0.2571, 0.2291], ["H", "4g", 0.3818, 0.0514, 0.3649], ["H", "4g", 0.3541, 0.1696, 0.9788], ["Zn", "2e", 0, 0.8673, 0.25], ["C", "4g", 0.1359, 0.2522, 0.2813], ["C", "4g", 0.2804, 0.239, 0.6182], ["C", "4g", 0.313, 0.4391, 0.0443], ["C", "4g", 0.3958, 0.3744, 0.5581], ["C", "4g", 0.4164, 0.3147, 0.9868], ["O", "4g", 0.1692, 0.3128, 0.6815], ["O", "4g", 0.2932, 0.0654, 0.6034]], "relaxed_in": "r²SCAN+rVV10", "starting_structure": "a measured one from the Crystallography Open Database"}, "ground_state": {"method": "r²SCAN+rVV10", "program": "dft", "energy_above_hull_meV_per_atom": 122, "magnetic_order": "none"}, "notes_on_the_results": {"notes": ["The holes are so heavy that they may hop rather than move in bands, which the calculation assumes.", "The bands have a gap of 3.69 eV, against a gap of 3.69 eV without spin–orbit coupling.", "The sums count the calculated bands' states within 1.2 eV of the band edges, with BoltzTraP2's limit on the Fermi function's argument (fd._FD_XMAX) set to 60. For the second set, our script finds the mean squared velocity at each energy in bins of 0.005 meV, on up to eight randomly shifted k-meshes.", "BoltzTraP2 interpolated the bands from 401 k-points that symmetry leaves distinct, and misses further points near the edges by about 1 meV. The crystal's lattice planes lie up to 12.8 Å apart, so each k-point near a band edge was put on a line of 16 across the zone, at right angles to those planes. As a check, the sums were repeated with lines of half as many, and with a Fourier series that is smoother from one line to the next, each time with other random shifts. That changes the given tables of Seebeck coefficients and conductivities by 5% or less, with a coefficient's size taken as at least 86 μV/K and at most 500. Any that it changes by over 5%, or doesn't give, is null, as is an axis's coefficient wherever its conductivity is. So is any mass or power factor that rests on one, or itself changes by over 10%, or whose best doping isn't settled."]}, "run_times": {"this_property": ["r²SCAN single point, 2 runs (58 atoms): 7 s (24 k-points) and 16 s (84 k-points) on 16 vCPUs (AMD EPYC).", "r²SCAN single point with band energies, 2 runs (58 atoms, 24 k-points): 13 s (bands at 36 k-points) and 16 s (bands at 61 k-points) on 16 vCPUs (AMD EPYC).", "r²SCAN+SOC single point with band energies, 2 runs (58 atoms, 24 k-points): 56 s (bands at 30 k-points) and 71 s (bands at 65 k-points) on 16 vCPUs (Intel Xeon).", "r²SCAN+SOC single point with band energies, 2 runs (58 atoms, 24 k-points, bands at 174 k-points): 5.2 to 5.6 min each on 16 vCPUs (Intel Xeon).", "BoltzTraP2, band interpolation and Boltzmann transport, 3 runs (58 atoms, 21 bands): from 10 s (205 irreducible k-points) to 22 s (401 irreducible k-points) on 4 vCPUs (AMD EPYC), summing to 52 s.", "Together these used 3.7 vCPU-hours."]}}